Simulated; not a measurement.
{"formula": "Na3LiP2O7", "space_group": "C222_1", "property": "surface energy and band edges", "of": {"face": "(1 1 0)", "termination": "Na, with O (out of LiO) at 0.51 Å, Li (out of LiO) at 0.91 Å, O at 1.12 Å and NaPO at 1.66 Å beneath it as cut"}, "method": {"name": "r²SCAN on a slab, with HSE06 for the band edges that are marked so", "program": "dft", "known_error": "In our tests on ten faces, ionisation energies were on average 0.4 eV off in HSE06 and 0.8 in r²SCAN, and up to 1.1 and 1.7 too low (MgO), and seven faces' affinities 0.3 and 0.4 eV off on average, and up to 0.9 and 1.2; the surface energy is untested."}, "notes": ["The band edges are the crystal's own, and leave out the face's states in the gap.", "The cut isn't flat, but goes round some atoms.", "The cut breaks 21.6 Na–O (2.35 to 2.85 Å) and 3.1 Li–O (1.94 Å) bonds per nm², for the two new faces together.", "The slab is bare and stoichiometric. A learned potential (PET-OMat) chose its cut and starting positions, from which r²SCAN relaxed it, with its middle held. A reconstruction may have been missed.", "The remaining notes are on the crystal's structure and ground state.", "The gap in r²SCAN is typically 20 to 30% too narrow, by our tests."], "caution": "Some of these results are doubtful; see the notes after them.", "values": {"surface_energy_J_per_m2": 0.61, "ionisation_energy_eV": 5.92, "electron_affinity_eV": 0.09, "ionisation_energy_hse06_eV": 6.77, "electron_affinity_hse06_eV": -0.16, "gap_at_face_eV": 4.67, "filled_surface_states_above_valence_top_eV": 0.38, "empty_surface_states_below_conduction_bottom_eV": 0.77, "tensile_surface_stress_averaged_over_directions_N_per_m": -0.4, "outer_atoms_move_out_from_slab_middle_A": {"Na": -0.53}}, "structure": {"cell": {"a": 5.485, "b": 9.108, "c": 12.2}, "sites": [["Na", "4a", 0.1544, 0, 0], ["Na", "8c", 0.1271, 0.3268, 0.8802], ["Li", "4b", 0, 0.0399, 0.25], ["P", "8c", 0.1419, 0.3326, 0.1481], ["O", "4b", 0, 0.4097, 0.25], ["O", "8c", 0.0429, 0.3254, 0.4442], ["O", "8c", 0.147, 0.0621, 0.6276], ["O", "8c", 0.227, 0.1821, 0.1871]], "relaxed_in": "r²SCAN", "starting_structure": "a calculated one from the Materials Project", "slab": {"atoms": 130, "thickness_A": 23.5, "surface_cell": {"a": 5.32, "b": 12.2, "gamma": 90.0}}}, "ground_state": {"method": "r²SCAN", "program": "dft", "energy_above_hull_meV_per_atom": 0, "magnetic_order": "none"}, "notes_on_the_results": {"notes": ["The lowest of the face's empty states lies only 0.87 eV under the vacuum level, and so may reach well outside the face."]}, "run_times": {"this_property": ["The learned potential PET-OMat, first guess at the structure, which DFT may not use (26 atoms): 12 s on 4 vCPUs (AMD EPYC).", "The learned potential PET-OMat, screening and relaxations of candidate slabs, 4 runs: from 4.0 min (at most 128 atoms, 1 face) to 18 min (at most 128 atoms, 12 faces) on 16 vCPUs (AMD EPYC), summing to 34 min.", "r²SCAN relaxation in a fixed cell, 6 runs (cell with vacuum): from 31 s (78 atoms, 6 k-points, 8 steps) to 4.4 min (130 atoms, 6 k-points, 10 steps) on 16 vCPUs, summing to 8.8 min.", "r²SCAN single point, 8 runs (cell with vacuum): from 20 s (78 atoms, 3 k-points) to 2.2 min (130 atoms, 8 k-points) on 16 vCPUs, summing to 7.3 min.", "r²SCAN single point, 4 runs: from 31 s (26 atoms, 48 k-points) to 57 s (52 atoms, 24 k-points) on 4 vCPUs (Intel Xeon), summing to 2.6 min.", "r²SCAN single point with band energies, 3 runs (bands at 18 k-points, cell with vacuum): from 2.7 min (104 atoms, 12 k-points) to 4.1 min (130 atoms, 8 k-points) on 16 vCPUs (Intel Xeon), summing to 11 min.", "r²SCAN single point with band energies, 2 runs (26 atoms, bands at 1 k-point): 15 s (24 k-points) and 17 s (32 k-points) on 4 vCPUs (Intel Xeon).", "HSE06 single point, 4 runs: from 29 s (26 atoms, 24 k-points) to 2.8 min (78 atoms, 3 k-points, cell with vacuum) on 16 vCPUs (Intel Xeon), summing to 6.9 min.", "Together these used 18 vCPU-hours.", "These runs were for 3 cuts of its faces together."]}}